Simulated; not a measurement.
{"series": "on several surfaces: first GaMe₃ binds at X–H and loses Me as CH₄; and in this step the radical NH₂ takes a hydrogen from the grafted group's Me", "what_changes": "the surface", "about": "These values are gathered from the members' own records, and the series may have further members that aren't given here. A pair of members is compared in the methods that have both. The methods disagree on it if two put it in opposite orders, each by more than any stated margin, and it's otherwise too close to tell if one is within that margin. Signs are counted likewise. A percentage is null where the mean size is within the margin. Agreement between methods doesn't show that they're right.", "quantities": [{"quantity": "the barrier from the lowest earlier minimum on the surface to the saddle, in eV", "methods_and_checks": ["Plane-wave PAW DFT on slabs in VASP 6.6.1, with no zero-point terms. A learned potential proposed the structures, r²SCAN+rVV10 converged them, and any other method is a single point on those. This sort of step hasn't been checked against measurements. Where 17 of our saddles' energies from the gas were set against experiments, mostly for small molecules on silicon and metals, r²SCAN+rVV10 was off by 0.38 eV on average (70% of their mean size), and too low in 16. On the same structures the error was 0.30 eV (55%) in rev-vdW-DF2, 0.28 eV (51%) in RPBE. These checks, and any counts of repeated searches, are from calculations in our DFT code, another code. On our DFT code's structures for 81 cases, VASP's barriers and energies differed from that code's by a mean 0.016 eV in r²SCAN+rVV10 (1.4% of their mean size), by 0.009 eV or less in HSE06-D3(BJ) and RPBE (under 1%), and by 0.031 eV in rev-vdW-DF2 (3%). In the 38 quickest of 64 cases that were repeated whole, r²SCAN+rVV10's values differed by a median 0.013 eV (1%). But three of those searches ended with another path or site, and had values up to fourfold, or 1.5 eV, apart. RPBE has no dispersion term, so can put a state that dispersion binds, as it does a large adsorbed molecule, far too high. The methods' agreement is therefore also counted without it."], "members": [{"member": "GaN(10-10), with one NH₂ on each top Ga and one H on each top N", "note": "Its radical was aimed by rule, with no wider search.", "r²SCAN+rVV10": 0.17, "HSE06-D3(BJ)": 0.25, "rev-vdW-DF2": 0.05, "RPBE": 0.18}, {"member": "α-cristobalite SiO₂(101) with 4.9 single silanols per nm²", "note": "Its own record lists a doubt. Its radical was aimed by rule, with no wider search. It takes a hydrogen bond from an OH at the path's start, but not at its top saddle.", "r²SCAN+rVV10": 0.65, "HSE06-D3(BJ)": 0.68, "rev-vdW-DF2": 0.49, "RPBE": 0.53}], "agreement": {"margin": 0.03, "all methods but RPBE": {"on_each_member's_sign": {"agree": 2, "disagree": 0}, "on_each_pair's_order": {"agree": 1, "disagree": 0}}, "all methods": {"on_each_member's_sign": {"agree": 2, "disagree": 0}, "on_each_pair's_order": {"agree": 1, "disagree": 0}}, "HSE06-D3(BJ) against r²SCAN+rVV10": {"on_each_member's_sign": {"agree": 2, "disagree": 0}, "on_each_pair's_order": {"agree": 1, "disagree": 0}, "mean_difference": 0.055, "mean_absolute_difference_as_percent_of_the_mean_size": 13.4, "mean_absolute_difference_in_changes_between_members_as_percent_of_their_mean_size": 10.4}, "rev-vdW-DF2 against r²SCAN+rVV10": {"on_each_member's_sign": {"agree": 2, "disagree": 0}, "on_each_pair's_order": {"agree": 1, "disagree": 0}, "mean_difference": -0.14, "mean_absolute_difference_as_percent_of_the_mean_size": 34.1, "mean_absolute_difference_in_changes_between_members_as_percent_of_their_mean_size": 8.3}, "RPBE against r²SCAN+rVV10": {"on_each_member's_sign": {"agree": 2, "disagree": 0}, "on_each_pair's_order": {"agree": 1, "disagree": 0}, "mean_difference": -0.055, "mean_absolute_difference_as_percent_of_the_mean_size": 15.9, "mean_absolute_difference_in_changes_between_members_as_percent_of_their_mean_size": 27.1}}}, {"quantity": "the largest rise on the whole way from the reactants to the products, any desorption included, in eV", "methods_and_checks": ["Plane-wave PAW DFT on slabs in VASP 6.6.1, with no zero-point terms. A learned potential proposed the structures, r²SCAN+rVV10 converged them, and any other method is a single point on those. This sort of step hasn't been checked against measurements. Where 17 of our saddles' energies from the gas were set against experiments, mostly for small molecules on silicon and metals, r²SCAN+rVV10 was off by 0.38 eV on average (70% of their mean size), and too low in 16. On the same structures the error was 0.30 eV (55%) in rev-vdW-DF2, 0.28 eV (51%) in RPBE. These checks, and any counts of repeated searches, are from calculations in our DFT code, another code. On our DFT code's structures for 81 cases, VASP's barriers and energies differed from that code's by a mean 0.016 eV in r²SCAN+rVV10 (1.4% of their mean size), by 0.009 eV or less in HSE06-D3(BJ) and RPBE (under 1%), and by 0.031 eV in rev-vdW-DF2 (3%). In the 38 quickest of 64 cases that were repeated whole, r²SCAN+rVV10's values differed by a median 0.013 eV (1%). But three of those searches ended with another path or site, and had values up to fourfold, or 1.5 eV, apart. RPBE has no dispersion term, so can put a state that dispersion binds, as it does a large adsorbed molecule, far too high. The methods' agreement is therefore also counted without it."], "members": [{"member": "GaN(10-10), with one NH₂ on each top Ga and one H on each top N", "note": "Its radical was aimed by rule, with no wider search.", "r²SCAN+rVV10": 0.33, "HSE06-D3(BJ)": 0.31, "rev-vdW-DF2": 0.29, "RPBE": 0.18}, {"member": "α-cristobalite SiO₂(101) with 4.9 single silanols per nm²", "note": "Its own record lists a doubt. Its radical was aimed by rule, with no wider search. It takes a hydrogen bond from an OH at the path's start, but not at its top saddle.", "r²SCAN+rVV10": 0.67, "HSE06-D3(BJ)": 0.68, "rev-vdW-DF2": 0.64, "RPBE": 0.53}], "agreement": {"margin": 0.03, "all methods but RPBE": {"on_each_member's_sign": {"agree": 2, "disagree": 0}, "on_each_pair's_order": {"agree": 1, "disagree": 0}}, "all methods": {"on_each_member's_sign": {"agree": 2, "disagree": 0}, "on_each_pair's_order": {"agree": 1, "disagree": 0}}, "HSE06-D3(BJ) against r²SCAN+rVV10": {"on_each_member's_sign": {"agree": 2, "disagree": 0}, "on_each_pair's_order": {"agree": 1, "disagree": 0}, "mean_difference": -0.005, "mean_absolute_difference_as_percent_of_the_mean_size": 3.0, "mean_absolute_difference_in_changes_between_members_as_percent_of_their_mean_size": 8.8}, "rev-vdW-DF2 against r²SCAN+rVV10": {"on_each_member's_sign": {"agree": 2, "disagree": 0}, "on_each_pair's_order": {"agree": 1, "disagree": 0}, "mean_difference": -0.035, "mean_absolute_difference_as_percent_of_the_mean_size": 7.0, "mean_absolute_difference_in_changes_between_members_as_percent_of_their_mean_size": 2.9}, "RPBE against r²SCAN+rVV10": {"on_each_member's_sign": {"agree": 2, "disagree": 0}, "on_each_pair's_order": {"agree": 1, "disagree": 0}, "mean_difference": -0.145, "mean_absolute_difference_as_percent_of_the_mean_size": 29.0, "mean_absolute_difference_in_changes_between_members_as_percent_of_their_mean_size": 2.9}}}, {"quantity": "the saddle's energy from the gas, in eV", "methods_and_checks": ["Plane-wave PAW DFT on slabs in VASP 6.6.1, with no zero-point terms. A learned potential proposed the structures, r²SCAN+rVV10 converged them, and any other method is a single point on those. This sort of step hasn't been checked against measurements. Where 17 of our saddles' energies from the gas were set against experiments, mostly for small molecules on silicon and metals, r²SCAN+rVV10 was off by 0.38 eV on average (70% of their mean size), and too low in 16. On the same structures the error was 0.30 eV (55%) in rev-vdW-DF2, 0.28 eV (51%) in RPBE. These checks, and any counts of repeated searches, are from calculations in our DFT code, another code. On our DFT code's structures for 81 cases, VASP's barriers and energies differed from that code's by a mean 0.016 eV in r²SCAN+rVV10 (1.4% of their mean size), by 0.009 eV or less in HSE06-D3(BJ) and RPBE (under 1%), and by 0.031 eV in rev-vdW-DF2 (3%). In the 38 quickest of 64 cases that were repeated whole, r²SCAN+rVV10's values differed by a median 0.013 eV (1%). But three of those searches ended with another path or site, and had values up to fourfold, or 1.5 eV, apart. RPBE has no dispersion term, so can put a state that dispersion binds, as it does a large adsorbed molecule, far too high. The methods' agreement is therefore also counted without it."], "members": [{"member": "GaN(10-10), with one NH₂ on each top Ga and one H on each top N", "note": "Its radical was aimed by rule, with no wider search.", "r²SCAN+rVV10": -0.06, "HSE06-D3(BJ)": 0.03, "rev-vdW-DF2": -0.17, "RPBE": 0.16}, {"member": "α-cristobalite SiO₂(101) with 4.9 single silanols per nm²", "note": "Its own record lists a doubt. Its radical was aimed by rule, with no wider search. It takes a hydrogen bond from an OH at the path's start, but not at its top saddle.", "r²SCAN+rVV10": 0.09, "HSE06-D3(BJ)": 0.15, "rev-vdW-DF2": -0.03, "RPBE": 0.28}], "agreement": {"margin": 0.03, "all methods but RPBE": {"on_each_member's_sign": {"agree": 0, "disagree": 0, "too_close_to_tell": 2}, "on_each_pair's_order": {"agree": 1, "disagree": 0}}, "all methods": {"on_each_member's_sign": {"agree": 0, "disagree": 1, "too_close_to_tell": 1}, "on_each_pair's_order": {"agree": 1, "disagree": 0}}, "HSE06-D3(BJ) against r²SCAN+rVV10": {"on_each_member's_sign": {"agree": 1, "disagree": 0, "too_close_to_tell": 1}, "on_each_pair's_order": {"agree": 1, "disagree": 0}, "mean_difference": 0.075, "mean_absolute_difference_as_percent_of_the_mean_size": 100.0, "mean_absolute_difference_in_changes_between_members_as_percent_of_their_mean_size": 20.0}, "rev-vdW-DF2 against r²SCAN+rVV10": {"on_each_member's_sign": {"agree": 1, "disagree": 0, "too_close_to_tell": 1}, "on_each_pair's_order": {"agree": 1, "disagree": 0}, "mean_difference": -0.115, "mean_absolute_difference_as_percent_of_the_mean_size": 153.3, "mean_absolute_difference_in_changes_between_members_as_percent_of_their_mean_size": 6.7}, "RPBE against r²SCAN+rVV10": {"on_each_member's_sign": {"agree": 1, "disagree": 1}, "on_each_pair's_order": {"agree": 1, "disagree": 0}, "mean_difference": 0.205, "mean_absolute_difference_as_percent_of_the_mean_size": 273.3, "mean_absolute_difference_in_changes_between_members_as_percent_of_their_mean_size": 20.0}}}, {"quantity": "the adsorption energy, in eV", "methods_and_checks": ["Plane-wave PAW DFT on slabs in VASP 6.6.1, with no zero-point terms. A learned potential proposed the structures, r²SCAN+rVV10 converged them, and any other method is a single point on those. This sort of step hasn't been checked against measurements. Where 17 of our saddles' energies from the gas were set against experiments, mostly for small molecules on silicon and metals, r²SCAN+rVV10 was off by 0.38 eV on average (70% of their mean size), and too low in 16. On the same structures the error was 0.30 eV (55%) in rev-vdW-DF2, 0.28 eV (51%) in RPBE. These checks, and any counts of repeated searches, are from calculations in our DFT code, another code. On our DFT code's structures for 81 cases, VASP's barriers and energies differed from that code's by a mean 0.016 eV in r²SCAN+rVV10 (1.4% of their mean size), by 0.009 eV or less in HSE06-D3(BJ) and RPBE (under 1%), and by 0.031 eV in rev-vdW-DF2 (3%). In the 38 quickest of 64 cases that were repeated whole, r²SCAN+rVV10's values differed by a median 0.013 eV (1%). But three of those searches ended with another path or site, and had values up to fourfold, or 1.5 eV, apart. RPBE has no dispersion term, so can put a state that dispersion binds, as it does a large adsorbed molecule, far too high. The methods' agreement is therefore also counted without it."], "members": [{"member": "GaN(10-10), with one NH₂ on each top Ga and one H on each top N", "note": "Its radical was aimed by rule, with no wider search.", "r²SCAN+rVV10": -0.23, "HSE06-D3(BJ)": -0.22, "rev-vdW-DF2": -0.22, "RPBE": -0.02}, {"member": "α-cristobalite SiO₂(101) with 4.9 single silanols per nm²", "note": "Its own record lists a doubt. Its radical was aimed by rule, with no wider search. It takes a hydrogen bond from an OH at the path's start, but not at its top saddle.", "r²SCAN+rVV10": -0.55, "HSE06-D3(BJ)": -0.53, "rev-vdW-DF2": -0.52, "RPBE": -0.24}], "agreement": {"margin": 0.03, "all methods but RPBE": {"on_each_member's_sign": {"agree": 2, "disagree": 0}, "on_each_pair's_order": {"agree": 1, "disagree": 0}}, "all methods": {"on_each_member's_sign": {"agree": 1, "disagree": 0, "too_close_to_tell": 1}, "on_each_pair's_order": {"agree": 1, "disagree": 0}}, "HSE06-D3(BJ) against r²SCAN+rVV10": {"on_each_member's_sign": {"agree": 2, "disagree": 0}, "on_each_pair's_order": {"agree": 1, "disagree": 0}, "mean_difference": 0.015, "mean_absolute_difference_as_percent_of_the_mean_size": 3.8, "mean_absolute_difference_in_changes_between_members_as_percent_of_their_mean_size": 3.1}, "rev-vdW-DF2 against r²SCAN+rVV10": {"on_each_member's_sign": {"agree": 2, "disagree": 0}, "on_each_pair's_order": {"agree": 1, "disagree": 0}, "mean_difference": 0.02, "mean_absolute_difference_as_percent_of_the_mean_size": 5.1, "mean_absolute_difference_in_changes_between_members_as_percent_of_their_mean_size": 6.3}, "RPBE against r²SCAN+rVV10": {"on_each_member's_sign": {"agree": 1, "disagree": 0, "too_close_to_tell": 1}, "on_each_pair's_order": {"agree": 1, "disagree": 0}, "mean_difference": 0.26, "mean_absolute_difference_as_percent_of_the_mean_size": 66.7, "mean_absolute_difference_in_changes_between_members_as_percent_of_their_mean_size": 31.3}}}, {"quantity": "the reaction energy, in eV", "methods_and_checks": ["Plane-wave PAW DFT on slabs in VASP 6.6.1, with no zero-point terms. A learned potential proposed the structures, r²SCAN+rVV10 converged them, and any other method is a single point on those. This sort of step hasn't been checked against measurements. Where 17 of our saddles' energies from the gas were set against experiments, mostly for small molecules on silicon and metals, r²SCAN+rVV10 was off by 0.38 eV on average (70% of their mean size), and too low in 16. On the same structures the error was 0.30 eV (55%) in rev-vdW-DF2, 0.28 eV (51%) in RPBE. These checks, and any counts of repeated searches, are from calculations in our DFT code, another code. On our DFT code's structures for 81 cases, VASP's barriers and energies differed from that code's by a mean 0.016 eV in r²SCAN+rVV10 (1.4% of their mean size), by 0.009 eV or less in HSE06-D3(BJ) and RPBE (under 1%), and by 0.031 eV in rev-vdW-DF2 (3%). In the 38 quickest of 64 cases that were repeated whole, r²SCAN+rVV10's values differed by a median 0.013 eV (1%). But three of those searches ended with another path or site, and had values up to fourfold, or 1.5 eV, apart. RPBE has no dispersion term, so can put a state that dispersion binds, as it does a large adsorbed molecule, far too high. The methods' agreement is therefore also counted without it."], "members": [{"member": "GaN(10-10), with one NH₂ on each top Ga and one H on each top N", "note": "Its radical was aimed by rule, with no wider search.", "r²SCAN+rVV10": -0.45, "HSE06-D3(BJ)": -0.46, "rev-vdW-DF2": -0.49, "RPBE": -0.46}, {"member": "α-cristobalite SiO₂(101) with 4.9 single silanols per nm²", "note": "Its own record lists a doubt. Its radical was aimed by rule, with no wider search. It takes a hydrogen bond from an OH at the path's start, but not at its top saddle.", "r²SCAN+rVV10": -0.3, "HSE06-D3(BJ)": -0.3, "rev-vdW-DF2": -0.32, "RPBE": -0.32}], "agreement": {"margin": 0.03, "all methods but RPBE": {"on_each_member's_sign": {"agree": 2, "disagree": 0}, "on_each_pair's_order": {"agree": 1, "disagree": 0}}, "all methods": {"on_each_member's_sign": {"agree": 2, "disagree": 0}, "on_each_pair's_order": {"agree": 1, "disagree": 0}}, "HSE06-D3(BJ) against r²SCAN+rVV10": {"on_each_member's_sign": {"agree": 2, "disagree": 0}, "on_each_pair's_order": {"agree": 1, "disagree": 0}, "mean_difference": -0.005, "mean_absolute_difference_as_percent_of_the_mean_size": 1.3, "mean_absolute_difference_in_changes_between_members_as_percent_of_their_mean_size": 6.7}, "rev-vdW-DF2 against r²SCAN+rVV10": {"on_each_member's_sign": {"agree": 2, "disagree": 0}, "on_each_pair's_order": {"agree": 1, "disagree": 0}, "mean_difference": -0.03, "mean_absolute_difference_as_percent_of_the_mean_size": 8.0, "mean_absolute_difference_in_changes_between_members_as_percent_of_their_mean_size": 13.3}, "RPBE against r²SCAN+rVV10": {"on_each_member's_sign": {"agree": 2, "disagree": 0}, "on_each_pair's_order": {"agree": 1, "disagree": 0}, "mean_difference": -0.015, "mean_absolute_difference_as_percent_of_the_mean_size": 4.0, "mean_absolute_difference_in_changes_between_members_as_percent_of_their_mean_size": 6.7}}}]}